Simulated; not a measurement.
{"defect": "a vacancy of O", "passivant": "F", "place": "6.7 Å into the amorphous In₃GaZn₂O₈ from interface 2, amorphous In₃GaZn₂O₈ over amorphous Al₂O₃", "stack": "amorphous Al₂O₃ on amorphous In₃GaZn₂O₈", "series": ["the passivants of one O vacancy (at O75, a vacancy of O) in a stack of amorphous Al₂O₃ on amorphous In₃GaZn₂O₈, by the passivant", "F at the O vacancy of amorphous In₃GaZn₂O₈ in a stack of amorphous Al₂O₃ on amorphous In₃GaZn₂O₈, by its depth at interface 1, amorphous In₃GaZn₂O₈ under amorphous Al₂O₃", "F, at the vacancy that O75 leaves in a stack of amorphous Al₂O₃ on amorphous InGa₃Zn₂O₈, and in stacks made from the same glass, by the channel's share of In among In and Ga"], "model": "The clean cell has 270 atoms and is 11.0 × 11.0 Å in the plane. It repeats 15 Å of amorphous In₃GaZn₂O₈ and 12 Å of amorphous Al₂O₃, with no vacuum. The periodic stack has 15 Å of amorphous In₃GaZn₂O₈ and 12 Å of amorphous Al₂O₃, with two abrupt interfaces and no hydrogen. Both glasses were melted and quenched together, with walls to keep their cations from mixing, on the learned potential NEP89, and then annealed on the learned potential PET-MAD, while a restraint kept the layers from polarising along the normal. This one was chosen from 8 that r²SCAN relaxed, by their energies, gaps, built-in fields and odd coordinations. It was quenched as InGaZnO₄, and In then replaced half of the Ga, evenly in depth and on the sites with more neighbours. r²SCAN aged it by keeping whichever of 882 local disturbances lowered it, and relaxed its atoms and its period at a fixed area. The glass rearranged on that replacement, with atoms moving by up to 2.1 Å, so a site may have other neighbours than in the InGaZnO₄ stack. It is one model of many possible local structures.", "method": "Plane-wave PAW DFT in our DFT code, with waves that fade out about a cutoff of 510 eV and end at 561, the one k-point (¼, ¼, ¼) and 0.01 eV of Gaussian smearing. The meta-GGA r²SCAN and the screened hybrid HSE06 each relaxed all the atoms, at a fixed lattice. The learned potential PET-MAD, which knows no charge, relaxed 46 starts of the bare defect and 44 with the passivant, and proposed their forms. Rough neutral single points, and then the relaxed states' orbitals, suggested which charges could be stable with the Fermi level between about -0.3 and 2.5 eV on HSE06's scale below. No charge past ±4 was tried, nor past ±2 in a cell that differs from the clean one only by an O atom or an added H. r²SCAN relaxed the likeliest forms, and any that were built by rule, with the charge +2, +1 or 0 when bare and +3, +2, +1 or 0 with the passivant. In each charge that the bare defect or the passivated one held, it also relaxed any new form among the lowest two that another learned potential found from those forms and 32 or more distortions. For the bare and the passivated defect that search had two rounds, whose starts and forms are counted together, repeats included. The second had more and other distortions, and handed up to twice as many forms to r²SCAN. Since the first binding energies suggested that the two cells had settled differently, each was then also started from the other's stable states, with the passivant taken out or put in as ions. In the end each charge's Gaussian was moved across the layers from the defect's centre, by its fitted dipole over that charge and by 4 Å at most. The dipole was fitted again there, and that correction is the one used unless it gave a lower energy. The forms were then ranked again. HSE06 relaxed the lowest of them, and further starts. Each charge's lowest state was then solved again with a free spin and a search for lower electronic states. A charge counts only if it stays at the defect, and its periodic images are removed by this study's own solution of Komsa and Pasquarello's model for layered dielectrics. The single points are only of the charges that HSE06 holds. So small a cell can't show a shallow level. A layer's band edges are calculated apart, in the same functional on a k-mesh, and lined up by the potential at its inner atoms. They are the bulk material's, and lack a thin layer's confinement, though a monolayer's are those of the lone sheet. A crystal's have r²SCAN's shift from spin–orbit coupling, which nothing else has, and a glass's lie in the tails of its bands. No energy has vibrations or temperature.", "known_errors": "Against 10 measured activation energies of H₂'s reaction with dangling bonds and of the H's loss, with zero-point terms, HSE06 was 0.35 eV off on average (16% of their size). That missed our marks, but beat predicting no change between like cases. The others' mean misses were: HISS 0.36 eV (17%), r²SCAN 0.39 eV (18%). At the Si and Ge of a channel, its barriers counted from H₂ in the gas were on average 0.33 eV too low (21%), and its energies to free an H atom 0.48 eV too high (18%). Some of the measured barriers count from H₂ dissolved in the oxide, which could move that first error by 0.1 eV (6%) either way. Those are all in Si, SiGe, SiC or SiO₂, and no other material's, passivant's or step's energy was checked. r²SCAN's anharmonic X–H stretches were on average 2.6% from 12 measured ones, some of them on free surfaces. That failed our check, as it did no better between like cases than predicting no change. Against 10 measured levels of dangling bonds at Si and SiC under SiO₂, HSE06 was 0.58 eV off on average (28% of the gap). That failed our check, as it did no better between like cases than predicting no change. On Si its +1/0 levels were on average 0.31 eV too low (28%), and its 0/−1 levels 0.13 eV too high (12%). On SiC those of a C adatom over a second-layer C, which may not be the measured centre, were 2.01 eV too high (62%). Against 46 measured levels of main-group defects in bulk crystals, placed in the middle of such stacks' channels, HSE06 gave a value for 43, and was 0.13 eV off on average (7% of the gap). That missed our marks, but beat predicting no change between like cases. Against 24 measured levels of transition metals placed likewise, HSE06 was 0.18 eV off on average (13% of the gap). That passed our check. Against 9 measured levels in insulators, which are less surely assigned, HSE06 gave a value for 7, and was 0.54 eV off on average (8% of the insulator's calculated gap), mostly too low. That missed our marks, but beat predicting no change between like cases. Against 36 measured valence offsets at insulators, HSE06 was 0.73 eV off on average (36% of their size), mostly too low. That missed our marks, but beat predicting no change between like cases. HSE06's isotropic hyperfine couplings were a median of 22% from 9 measured ones. That missed our marks, but beat predicting no change between like cases. A 4×4 k-mesh moved r²SCAN's formation energies of seven defects by up to 0.03 eV (about 1%) in a stack on Si that is 12 Å wide, and a Si vacancy's by 0.18 eV (about 5%) in one of 11 Å. The search for forms had one round unless the method says two, and it can miss a lower one, above all in a glass. After one round, a harder search put some charge over 0.1 eV lower in r²SCAN in 18 of 70 random defects, by 0.55 eV on average (19% of those formation energies) and up to 1.3. After two, a third round did so in 8 of 50 others, by 0.47 eV on average (23% of those formation energies) and up to 1.0. A state with fewer than two unpaired electrons had our DFT code's light search for lower electronic states, and its standard one lowered none of 180 such states. In 139 defects, VASP's r²SCAN levels on the same structures differed by 0.02 eV on average (0.8% of the first layer's HSE06 gap). In 73 cases drawn at random, a wider search from another seed found a passivated form over 0.1 eV lower in r²SCAN for 21, by up to 3.44 eV (74% of its binding energy). In 69 cases, VASP's r²SCAN binding energy on the same structures differed by 0.03 eV on average (0.5%).", "notes": ["In HSE06's charge +1 the passivated vacancy has moved or spread, by the test that the bare one has. Such a charge's energies and levels include that rearrangement.", "The lone interstitial: In HSE06's charge −1 it brings the new bonds In30–F271, Zn54–F271 and O134–Al171.", "Where a charge has rebonded, that goes into its binding and reaction energies too.", "Bare: In HSE06's charge +2 every held start rebonded, so that the defect left the site at which it was made, or spread into the glass. A level to a charge that stayed includes that rearrangement, which needn't be undone when the carrier returns.", "Bare: In charge +2 the atoms ended in different forms in HSE06 and r²SCAN, so part of their difference is one of structure.", "Bare: No vacancy was annealed. An ionic glass can close up around an ionised one, so charge +2 may reach lower forms, which would raise its levels. In two bulk cells of amorphous IGZO, anneals gained 0.5 to 0.9 eV, though much of that may have been the glass's own ageing.", "Bare: A level within about 1 eV of an edge of amorphous In₃GaZn₂O₈ may be that of a carrier which the glass traps by itself, beside the defect.", "Bare: At a level outside the gap of amorphous In₃GaZn₂O₈, one of the two charges would in time give its carrier to those bands. It stays at the defect here, since this thin cell's gap is wider or its own atoms hold it.", "With the passivant: In HSE06 these atoms have left their sites in the clean stack, by up to 4.6 Å: in charge +1, F271 and O243. The energies and levels of such a charge include that rearrangement.", "With the passivant: Other charges were tried only in r²SCAN, which gave none that HSE06 took up. This cell can't show a shallow level.", "With the passivant: In charge +1 it lies 5.8 Å into the amorphous In₃GaZn₂O₈ from interface 1, amorphous In₃GaZn₂O₈ under amorphous Al₂O₃.", "Bare: In HSE06's charge +2 the atoms that have moved or rebonded reach nearly or right across the cell, so that form may need its own periodic images. "], "conventions": "Edges, levels and orbitals count from each functional's own valence edge of amorphous In₃GaZn₂O₈, where that layer comes nearest to the bare defect, though a lone interstitial inside that layer counts from the edge at its own place. A built-in field makes that edge vary with depth, which moves any energy that changes the charge. A binding energy is what it takes to remove the passivant, and a reaction energy is negative where passivation gives energy off. An energy at an edge or at mid-gap has the Fermi level there in amorphous In₃GaZn₂O₈, and each defect in its lowest held charge. Atoms keep their numbers in the clean stack, added ones follow those, and z runs across the layers. Each near atom is at its periodic image nearest the defect, so a bond may cross the cell's edge. An IAO charge is an atom's charge in our DFT code's intrinsic atomic orbitals.", "band_edges_eV": {"HSE06": {"amorphous In₃GaZn₂O₈": {"valence": 0.0, "conduction": 2.26}, "amorphous Al₂O₃": {"valence": -0.46, "conduction": 4.98}}, "HISS": {"amorphous In₃GaZn₂O₈": {"valence": 0.0, "conduction": 3.19}, "amorphous Al₂O₃": {"valence": -0.56, "conduction": 5.95}}, "TASK": {"amorphous In₃GaZn₂O₈": {"valence": 0.0, "conduction": 2.07}, "amorphous Al₂O₃": {"valence": -0.59, "conduction": 5.53}}, "r²SCAN": {"amorphous In₃GaZn₂O₈": {"valence": 0.0, "conduction": 1.18}, "amorphous Al₂O₃": {"valence": -0.48, "conduction": 3.89}}}, "binding_energy_eV": {"against a free F atom": {"at the valence edge": {"HSE06": 1.64, "r²SCAN": 2.98}, "at mid-gap": {"HSE06": 2.78, "HISS": 2.8, "r²SCAN": 3.57}, "at the conduction edge": {"HSE06": 3.91, "HISS": 4.4, "r²SCAN": 4.16}}, "against interstitial F, as found at one place 5.9 Å into the amorphous In₃GaZn₂O₈": {"at the valence edge, where HSE06 gives that the charge −1": {"r²SCAN": 0.32}, "at mid-gap, where HSE06 gives that the charge −1": {"r²SCAN": 0.32}, "at the conduction edge, where HSE06 gives that the charge −1": {"r²SCAN": 0.32}}}, "reaction_energy_at_mid-gap_eV": {"exchanging atoms with F₂ molecules": {"HSE06": -2.0, "HISS": -2.16, "r²SCAN": -2.72}, "from HF, giving off 1/2 H₂": {"r²SCAN": 0.1}}, "effect on the gap of amorphous In₃GaZn₂O₈": {"bare, it has the charge +2 across the gap, as a fixed charge or an ionised donor; with the passivant, it has the charge +1 across the gap, as a fixed charge or an ionised donor": ["HSE06", "HISS", "r²SCAN"]}, "lowest_held_charges_as_the_Fermi_level_rises_through_that_gap": {"bare": {"HSE06": ["+2"], "HISS": ["+2"], "TASK": ["+2", "0"], "r²SCAN": ["+2"]}, "passivated": {"HSE06": ["+1"], "HISS": ["+1"], "r²SCAN": ["+1"]}}, "charge_transition_levels_eV": {"bare": {"+2/0": {"HSE06": 2.86, "HISS": 3.55, "TASK": 1.9, "r²SCAN": 1.91}}, "passivated": "No deep level was found."}, "agreement_of_the_functionals": {"spread_of_the_binding_energy_at_mid-gap": "0.79 eV, or 28% of HSE06's binding energy", "all_give_the_reaction_with_the_elements_one_sign": true, "all_give_one_effect_on_the_gap": true}, "bare_at_mid-gap_in_HSE06": [{"charge": "+2", "net_spin_moment_mu_B": 0, "atoms": [{"atom": "In17", "bonds_angstrom": {"O243": 2.055, "O238": 2.096, "O64": 2.102, "O131": 2.111, "O95": 2.126}, "iao_charge": 1.13, "iao_charge_in_the_clean_stack": 1.14}, {"atom": "In36", "bonds_angstrom": {"O245": 2.061, "O206": 2.108, "O70": 2.198, "O243": 2.296, "O224": 2.302, "O261": 2.39}, "iao_charge": 1.18, "iao_charge_in_the_clean_stack": 1.15}, {"atom": "In37", "bonds_angstrom": {"O203": 2.049, "O261": 2.079, "O242": 2.119, "O100": 2.125, "O68": 2.248}, "iao_charge": 1.19, "iao_charge_in_the_clean_stack": 1.18}, {"atom": "In33", "bonds_angstrom": {"O242": 2.128, "O247": 2.157, "O243": 2.18, "O237": 2.185, "O127": 2.222, "O206": 2.461}, "iao_charge": 1.15, "iao_charge_in_the_clean_stack": 1.14}, {"atom": "In21", "bonds_angstrom": {"O203": 2.098, "O110": 2.122, "O67": 2.126, "O237": 2.127, "O265": 2.243}, "iao_charge_in_the_clean_stack": 1.2}, {"atom": "O72", "bonds_angstrom": {"Ga1": 1.851, "Ga2": 1.87, "In39": 2.268}, "bond_angles_degrees": [95.1, 110.9, 112.4], "iao_charge": -0.81, "iao_charge_in_the_clean_stack": -0.79}, {"atom": "In24", "bonds_angstrom": {"O195": 2.091, "O263": 2.121, "O132": 2.158, "O91": 2.235, "O110": 2.43}, "iao_charge": 1.2, "iao_charge_in_the_clean_stack": 1.16}, {"atom": "O248", "bonds_angstrom": {"Ga1": 1.864, "Zn54": 1.897, "Zn41": 1.933}, "bond_angles_degrees": [94.4, 120.9, 121.0], "iao_charge": -1.13, "iao_charge_in_the_clean_stack": -1.04}], "distances_across_the_defect_angstrom": {"In36–In33": 3.31, "In17–In36": 3.64, "In37–In33": 3.79, "In36–In37": 3.83, "In17–In33": 3.89, "In17–In37": 4.11}, "new_bonds_angstrom": {"Ga16–O198": 2.18, "In23–O127": 2.33, "In24–O110": 2.43, "In26–O214": 2.3, "In31–O106": 2.31, "In33–O206": 2.46, "In33–O242": 2.13, "In34–O256": 2.27, "In36–O243": 2.3, "In37–O68": 2.25, "In39–O72": 2.27, "Zn43–O129": 2.12, "Zn48–O67": 2.03, "O134–Al171": 2.07}, "broken_bonds_angstrom": {"In21–O72": 3.38, "In24–O248": 3.56, "In26–O198": 3.39, "In31–O206": 3.6, "In33–O67": 3.74, "In34–O243": 4.59, "Zn41–O132": 2.67, "Zn43–O70": 2.8, "Zn48–O76": 2.62, "Zn58–O256": 2.51, "O134–Al179": 2.52}, "largest_move_of_a_host_atom_angstrom": {"within 5 Å": 1.84, "beyond": 0.81}, "included_correction_for_periodic_images_eV": 0.14}], "passivated_in_HSE06": [{"charge": "+1", "net_spin_moment_mu_B": 0, "atoms": [{"atom": "F271", "bonds_angstrom": {"Zn54": 1.975, "In30": 2.134}, "bond_angles_degrees": [133.9], "iao_charge": -0.67}, {"atom": "Ga20", "bonds_angstrom": {"O76": 1.809, "O265": 1.829, "O87": 1.86, "O63": 1.92}, "bond_angles_degrees": [94.8, 95.6, 103.0, 104.0, 108.6, 145.6], "iao_charge": 1.0, "iao_charge_in_the_clean_stack": 1.01}, {"atom": "O67", "bonds_angstrom": {"In34": 2.122, "In21": 2.162, "In33": 2.192}, "bond_angles_degrees": [95.3, 112.6, 133.9], "iao_charge": -0.9, "iao_charge_in_the_clean_stack": -0.84}, {"atom": "In21", "bonds_angstrom": {"O110": 2.041, "O203": 2.132, "O237": 2.148, "O67": 2.162, "O265": 2.244}, "iao_charge_in_the_clean_stack": 1.2}, {"atom": "O72", "bonds_angstrom": {"Ga1": 1.839, "Ga2": 1.873, "In39": 2.344}, "bond_angles_degrees": [93.0, 112.2, 113.1], "iao_charge": -0.81, "iao_charge_in_the_clean_stack": -0.79}, {"atom": "In34", "bonds_angstrom": {"O231": 2.036, "O195": 2.087, "O67": 2.122, "O121": 2.132, "O256": 2.31}, "iao_charge": 1.14, "iao_charge_in_the_clean_stack": 1.14}, {"atom": "O243", "bonds_angstrom": {"In17": 2.071, "Zn50": 2.094, "In33": 2.134, "In36": 2.445}, "bond_angles_degrees": [98.9, 100.2, 104.7, 109.8, 117.2, 126.6], "iao_charge": -0.9, "iao_charge_in_the_clean_stack": -0.93}, {"atom": "In36", "bonds_angstrom": {"O206": 2.091, "O245": 2.108, "O242": 2.191, "O261": 2.201, "O70": 2.368, "O243": 2.445}, "iao_charge": 1.16, "iao_charge_in_the_clean_stack": 1.15}], "new_bonds_angstrom": {"In30–F271": 2.13, "In34–O256": 2.31, "In36–O242": 2.19, "In36–O243": 2.45, "In37–O68": 2.1, "In38–O224": 2.2, "Zn54–F271": 1.98, "Zn57–O127": 2.11}, "broken_bonds_angstrom": {"Ga20–O67": 3.01, "In21–O72": 3.14, "In34–O243": 4.24, "In36–O224": 3.59, "Zn57–O68": 3.21, "Zn58–O256": 2.54, "O97–Al187": 2.46, "Al165–O222": 2.65}, "largest_move_of_a_host_atom_angstrom": {"within 5 Å": 1.66}, "included_correction_for_periodic_images_eV": 0.01, "near_atoms_angstrom": {"F271": [0.0, 0.0, 0.0], "Zn54": [-0.24, 1.14, -1.6], "In30": [-0.21, -2.09, 0.37], "O78": [1.37, -1.64, 1.65], "O90": [0.03, 1.74, 2.13], "O237": [-2.27, 1.04, -1.26], "O127": [-0.42, -0.53, -2.72], "Zn41": [1.63, 2.12, 1.02], "O206": [-2.3, -1.46, 0.97], "O248": [1.15, 2.48, -0.96], "O140": [1.28, -2.44, -1.14], "Zn56": [-2.95, 0.3, 0.44], "In40": [0.0, 3.08], "Ga2": [-1.42, 2.73, 1.75], "O242": [-1.66, -2.85, -1.38], "O103": [2.63, 1.02, 2.28], "Zn57": [-0.13, -2.61, -2.55], "In33": [-2.57, -0.34, -2.82], "O265": [-0.85, 2.59, -3.06], "O72": [-1.41, 3.85], "Ga1": [0.29, 4.1, -0.41], "In36": [-3.46, -2.8, -0.13], "In21": [-2.94, 2.81, -2.28], "O243": [-4.22, -1.41, -2.0], "O67": [-3.53, 1.38, -3.79], "O195": [4.52, 1.34, -2.75], "O70": [-3.51, -3.72, 2.05], "O87": [0.23, 1.31, -5.41], "Zn50": [5.35, 0.06, -1.57], "Ga20": [-1.01, 2.59, -4.89], "O110": [-4.49, 3.33, -1.06], "O261": [-3.11, -4.95, -0.44], "In39": [-2.2, -5.31, 1.47], "O203": [-2.73, 4.68, -3.28], "O245": [-5.44, -3.52, -0.03], "O63": [-0.09, 4.26, -5.13], "In17": [-5.41, -2.8, -2.97], "O256": [3.55, 2.18, -5.67], "O76": [-2.13, 2.34, -6.29], "In34": [-5.48, 1.75, -4.54], "O121": [-5.06, 0.31, -6.05], "O231": [-5.43, 3.78, -4.56]}}], "higher_forms_with_the_passivant": {"charge +1": {"HSE06": [{"eV_higher": 0.57, "net_spin_moment_mu_B": 0, "new_bonds_angstrom": {"In17–F271": 2.15, "In36–O242": 2.34, "In36–F271": 2.12, "In37–O68": 2.12, "In38–O224": 2.24, "Zn57–O127": 2.08}, "broken_bonds_angstrom": {"In36–O224": 3.73, "Zn57–O68": 3.25}}, {"eV_higher": 0.67, "net_spin_moment_mu_B": 0, "new_bonds_angstrom": {"In17–F271": 2.11, "In36–F271": 2.13, "In37–O68": 2.18, "Zn57–O127": 2.15}, "broken_bonds_angstrom": {"In34–O243": 2.56, "Zn57–O68": 3.18}}], "r²SCAN": [{"eV_higher": 0.32, "net_spin_moment_mu_B": 0, "new_bonds_angstrom": {"In6–F271": 2.35, "Ga11–O264": 2.12, "In34–O256": 2.39, "In36–O242": 2.34, "In36–O243": 2.38, "In36–F271": 2.25, "In37–O68": 2.13, "In38–O224": 2.12, "Zn43–F271": 2.11, "Zn44–O104": 2.23, "Zn57–O100": 2.27, "Zn57–O127": 2.14, "O134–Al171": 2.06, "Al170–O222": 2.23}, "broken_bonds_angstrom": {"Ga18–O129": 2.7, "Ga20–O67": 2.99, "In26–O76": 2.78, "In34–O243": 4.26, "In36–O224": 3.64, "Zn44–O264": 2.6, "Zn57–O68": 3.19, "O97–Al187": 2.52, "O134–Al179": 2.53, "Al165–O222": 2.76}}, {"eV_higher": 0.5, "net_spin_moment_mu_B": 0, "new_bonds_angstrom": {"In17–F271": 2.15, "In36–O242": 2.32, "In36–F271": 2.13, "In37–O68": 2.13, "In38–O224": 2.27, "Zn57–O127": 2.08, "Al170–O222": 2.23}, "broken_bonds_angstrom": {"In36–O224": 3.71, "Zn57–O68": 3.22, "Al165–O222": 2.68}}, {"eV_higher": 0.56, "net_spin_moment_mu_B": 0, "new_bonds_angstrom": {"In17–F271": 2.16, "In36–F271": 2.18, "In37–O68": 2.49, "Al170–O222": 2.25}, "broken_bonds_angstrom": {"O97–Al187": 2.43, "Al165–O222": 2.71}}, {"eV_higher": 0.7, "net_spin_moment_mu_B": 0, "new_bonds_angstrom": {"In17–F271": 2.35, "In36–F271": 2.2, "In37–O64": 2.24, "In37–F271": 2.32, "Zn60–O68": 2.26, "Al170–O222": 2.24}, "broken_bonds_angstrom": {"Zn60–O64": 3.33, "O97–Al187": 2.47, "Al165–O222": 2.72}}]}}, "charges_tried_and_not_held_with_the_passivant": {"r²SCAN": {"+3": "a hole lay in the stack's own filled states, wholly or in part", "+2": "a hole lay in the stack's own filled states, wholly or in part", "0": "an electron lay in the stack's own empty states, wholly or in part"}}, "run_times": ["r²SCAN relaxation in our DFT code, 44 runs (269 to 271 atoms): 64 to 851 s each on 16 vCPUs (AMD EPYC, Intel Xeon).", "search of the defect's forms with the learned potential PET-MAD, 6 runs (269 to 271 atoms): 157 to 885 s each on 16 vCPUs (AMD EPYC, Intel Xeon).", "r²SCAN single point with a search for lower states in our DFT code, 8 runs (269 to 271 atoms): 129 to 297 s each on 16 vCPUs (AMD EPYC, Intel Xeon).", "r²SCAN rough single points on the proposed forms in our DFT code, 10 runs (269 to 271 atoms): 25 to 233 s each on 16 vCPUs (AMD EPYC, Intel Xeon).", "relaxations with a learned potential, and not DFT, 8 runs (269 to 271 atoms): 7 to 19 s each on one shared H100.", "HSE06 relaxation in our DFT code, 5 runs (269 to 270 atoms): 17 to 47 s each on one H200.", "HSE06 single point with a search for lower states in our DFT code (270 atoms): 598 s on 32 vCPUs (AMD EPYC).", "HSE06 relaxation in our DFT code, 2 runs (269 to 270 atoms): 18 to 24 s each on one H100.", "HSE06 relaxation in our DFT code, 2 runs (269 to 271 atoms): 448 to 594 s each on 16 vCPUs (AMD EPYC).", "HSE06 single point with a search for lower states in our DFT code, 4 runs (269 to 271 atoms): 35 to 43 s each on one H200.", "r²SCAN relaxation in our DFT code, 6 runs (269 to 270 atoms): 13 to 21 s each on one H100.", "r²SCAN single point with a search for lower states in our DFT code (270 atoms): 15 s on one H100.", "HSE06 single point with a search for lower states in our DFT code (270 atoms): 40 s on one H100.", "HISS single point with a search for lower states in our DFT code, 2 runs (269 atoms): 52 to 64 s each on one H200.", "HISS single point with a search for lower states in our DFT code (270 atoms): 909 s on 32 vCPUs (Intel Xeon).", "TASK single point with a search for lower states in our DFT code, 3 runs (269 to 270 atoms): 125 to 290 s each on 16 vCPUs (AMD EPYC).", "HISS single point with a search for lower states in our DFT code (270 atoms): 55 s on one H100."]}